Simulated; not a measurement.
{"formula": "Rb3U3GeSe8", "space_group": "R-3m", "property": "electric field gradients and quadrupole couplings", "method": {"name": "r²SCAN+rVV10", "program": "dft", "known_error": "In our tests on 74 crystals, none a known magnet or with a U, 83 quadrupole couplings lay typically 10% from the measured ones, but small ones can be far off, and in four salts with nearly degenerate d orbitals Fe's Mössbauer splittings were mostly 1.6 to 3 times too large."}, "notes": ["The gradients are for atoms at rest. Vzz is the tensor's principal value of largest size. A coupling is the size of eQVzz/h, for the isotope's tabulated quadrupole moment Q (Stone, IAEA, INDC(NDS)-0833, 2021). A site's number counts its element's sites in the structure's order.", "Spin–orbit coupling is left out, which can move the gradients at and beside U. In our tests it moved some heavy elements' by next to nothing, and Bi's in Bi₂Se₃ by over half.", "The gradients are those of the magnetic state, whose order, uneven filling of the orbitals or slight distortion can give a site a gradient or an asymmetry that the structure's symmetry forbids. Where it makes a site's atoms differ, the largest is given. An NQR line leaves out the hyperfine field of that order, which would split it.", "The remaining notes are on the crystal's structure and ground state.", "A partly filled 5f shell has several states in r²SCAN, and a calculation can end in one that is up to 0.1 eV per atom above the lowest, with another gap and another ranking of the magnetic orders.", "The ground state's moments on uranium are the spins alone, without the orbital moments that spin–orbit coupling brings. The real moments on uranium, and their order, may be quite different, or they may vanish.", "r²SCAN puts the filled 5f levels of uranium too high and the empty ones too low, which can close a gap, and then makes its magnetic order unreliable.", "r²SCAN+rVV10 can give a metal moments that are too large, or that the real one lacks, and can choose the wrong order."], "caution": "Some of these results are doubtful; see the notes after them.", "values": {"sites": {"Rb": {"Vzz_1e21_V_per_m2": -4.81, "asymmetry": 0.56, "Vzz_axis": "along c", "isotope": "87Rb", "quadrupole_coupling_size_MHz": 15.5, "highest_NQR_line_MHz": 8.16}, "U": {"Vzz_1e21_V_per_m2": null}, "Ge": {"Vzz_1e21_V_per_m2": -2.27, "asymmetry": 0.0, "isotope": "73Ge", "quadrupole_coupling_size_MHz": 10.8, "highest_NQR_line_MHz": 1.8}, "Se1": {"Vzz_1e21_V_per_m2": -0.19, "asymmetry": 0.0}, "Se2": {"Vzz_1e21_V_per_m2": 8.84, "asymmetry": 0.1}}}, "structure": {"cell": {"a": 8.412, "c": 23.779}, "sites": [["Rb", "9d", 0.5, 0, 0.5], ["U", "9e", 0.5, 0, 0], ["Ge", "3a", 0, 0, 0], ["Se", "6c", 0, 0, 0.2668], ["Se", "18h", 0.1658, 0.8342, 0.603]], "relaxed_in": "r²SCAN+rVV10", "starting_structure": "a calculated one from the Alexandria database"}, "ground_state": {"method": "r²SCAN+rVV10", "program": "dft", "energy_above_hull_meV_per_atom": 33, "magnetic_order": "ferromagnetic", "kind_of_order_is_decided_in_this_method": false}, "notes_on_the_results": {"notes": ["In 10²¹ V/m², Vzz comes out as +9.05 (asymmetry 0.30) at U. That isn't given as a value, since the f shell may be partly filled, and this calculation can't be relied on for which of its orbitals are filled.", "At Ge, Se1 and Se2, a coarser mesh of k-points may change the gradient by up to a quarter, or by 0.04 × 10²¹ V/m² where it is small.", "The remaining notes are on the crystal's structure and ground state.", "The magnetic order is undecided, since the lowest states are too close to rank with confidence."]}, "run_times": {"this_property": ["r²SCAN+rVV10 single point with electric field gradients, 2 runs (15 atoms, spin-polarised): 85 s (6×6×6 k-mesh) and 2.2 min (432 k-points) on 16 vCPUs."]}}